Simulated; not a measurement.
{"formula": "Cu2AuInS4", "space_group": "I-42m", "property": "band gap", "method": {"name": "HSE06, without phonons or spin–orbit coupling", "program": "dft", "known_error": "In our tests HSE06 closed several narrow gaps, of up to 0.3 eV, and an optical one of 0.75 eV. A zero can also be false where the real crystal has a lower symmetry."}, "notes": ["The calculation keeps the crystal's symmetry, so it could miss a gap that needs orbitals or charges to order, or atoms to pair."], "values": {"band_gap_eV": 0.0, "band_gap_with_spin_orbit_eV": null}, "structure": {"cell": {"a": 5.425, "c": 11.074}, "sites": [["Cu", "4d", 0, 0.5, 0.25], ["Au", "2a", 0, 0, 0], ["In", "2b", 0, 0, 0.5], ["S", "8i", 0.2464, 0.2464, 0.1402]], "relaxed_in": "r²SCAN", "starting_structure": "a calculated one from the Alexandria database"}, "ground_state": {"method": "r²SCAN", "program": "dft", "energy_above_hull_meV_per_atom": 94, "band_gap_eV": 0.0, "band_gap_with_spin_orbit_eV": 0.0, "magnetic_order": "none"}, "notes_on_the_results": {"notes": ["HSE06 with spin–orbit coupling wasn't run, since so plain a metal would have no gap with it either."]}, "run_times": {"this_property": ["HSE06 single point with band energies (8 atoms, 5×5×5 k-mesh, bands at 8 k-points): 39 s on 16 vCPUs (AMD EPYC).", "HSE06 single point (8 atoms, 5×5×5 k-mesh): 22 s on 16 vCPUs (AMD EPYC).", "Together these used 16 vCPU-minutes."]}}